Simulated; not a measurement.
{"formula": "Sr5V3O12Cl", "space_group": "P6_3/m", "property": "phonon spectrum", "method": {"name": "harmonic phonons by finite displacements in r²SCAN", "program": "The DFT code for the forces and phonopy 4.13 for the interpolation, with our own scripts for the force constants and sums", "known_error": "In our tests of r²SCAN on insulators without moments, the highest optical frequency at Γ, without any longitudinal shift, was typically 1.3% from the measured one (91 crystals) and the entropy at 298 K 1.2% (62), with nine in ten within about 6 and 4%, but one soft polar mode was 30% too low."}, "notes": ["The force constants are from frozen waves at 4 distinct wavevectors, on a superlattice that is at least 14 Å across.", "The LO–TO splitting is from Born charges and ε∞ found by perturbation theory with r²SCAN.", "The optical frequencies at Γ are without the shift of the longitudinal modes.", "The sums over the modes are given whether or not the crystal survives to each temperature, and leave out anharmonicity and thermal expansion.", "An instability between the calculated wavevectors could be missed, as could a weak one to a uniform strain.", "The Debye temperature is that of a Debye spectrum with the same mean frequency, and can lie far from the usual one, which rests on the sound waves.", "The dispersion's lines are in the reciprocal axes of the conventional cell, and run from Γ up to the wave that doubles the primitive cell. A point with * is interpolated, which is least sure for the lowest branches, and can make a real mode imaginary. At ζ = 0 the longitudinal modes have their shift for that direction. Only the lowest and the highest modes are listed, and … stands for the rest.", "The remaining notes are on the crystal's structure and ground state.", "In our tests on thirteen oxides of pentavalent V, the gap in r²SCAN was from 13% narrower than the measured one to 30% wider, and more often wider."], "values": {"has_imaginary_modes": false, "highest_frequency_cm-1": 913, "optical_frequencies_at_gamma_cm-1": [55, 55, 59, 67, 67, 77, 77, 78, 80, 80, 87, 87, 88, 90, 91, 91, 98, 98, 109, 110, 111, 111, 112, 116, 126, 126, 126, 133, 133, 135, 143, 143, 145, 145, 150, 158, 158, 162, 163, 164, 166, 166, 167, 167, 168, 168, 175, 175, 186, 186, 187, 193, 195, 195, 195, 201, 202, 204, 208, 208, 210, 230, 230, 240, 240, 242, 242, 243, 243, 340, 340, 347, 347, 348, 348, 348, 348, 356, 359, 359, 364, 366, 366, 390, 390, 390, 390, 393, 393, 397, 398, 407, 407, 407, 411, 425, 436, 436, 440, 805, 805, 808, 808, 817, 818, 826, 834, 834, 836, 836, 839, 839, 854, 857, 857, 858, 872, 874, 874, 874, 878, 878, 912], "highest_longitudinal_frequency_at_gamma_cm-1": 913, "frequencies_at_zone_boundary_cm-1": {"M": [45, 47, 48, 51, 53, 60, 68, 69, 73, 77, 79, 81, 81, 81, 86, 87, 91, 93, 94, 97, 99, 100, 106, 107, 110, 113, 114, 123, 124, 129, 129, 133, 135, 136, 142, 145, 146, 147, 153, 156, 161, 162, 165, 167, 167, 168, 170, 173, 175, 176, 180, 183, 184, 190, 193, 195, 195, 202, 203, 209, 214, 215, 222, 224, 234, 234, 234, 243, 243, 243, 246, 248, 340, 342, 343, 346, 346, 349, 351, 352, 354, 359, 360, 363, 365, 367, 379, 388, 388, 391, 393, 395, 402, 403, 405, 406, 411, 413, 418, 436, 440, 443, 803, 809, 812, 814, 820, 824, 828, 830, 834, 834, 842, 846, 847, 852, 854, 864, 868, 871, 871, 873, 874, 899, 901, 912], "L": [49, 49, 62, 62, 63, 63, 69, 69, 82, 82, 85, 85, 87, 87, 91, 91, 93, 93, 100, 100, 111, 111, 116, 116, 122, 122, 130, 130, 132, 132, 139, 139, 142, 142, 145, 145, 149, 149, 152, 152, 157, 157, 160, 160, 163, 163, 167, 167, 172, 172, 183, 183, 184, 184, 190, 190, 191, 191, 202, 202, 215, 215, 218, 218, 222, 222, 239, 239, 245, 245, 248, 248, 341, 341, 348, 348, 350, 350, 354, 354, 359, 359, 364, 364, 376, 376, 383, 383, 386, 386, 390, 390, 398, 398, 410, 410, 417, 417, 420, 420, 427, 427, 804, 804, 810, 810, 814, 814, 829, 829, 832, 832, 844, 844, 863, 863, 866, 866, 868, 868, 876, 876, 883, 883, 903, 903], "A": [57, 57, 57, 57, 77, 77, 77, 77, 82, 82, 85, 85, 85, 85, 94, 94, 94, 94, 94, 94, 107, 107, 116, 116, 116, 116, 127, 127, 133, 133, 137, 137, 137, 137, 137, 137, 156, 156, 158, 158, 158, 158, 163, 163, 163, 163, 166, 166, 169, 169, 169, 169, 188, 188, 191, 191, 191, 191, 201, 201, 220, 220, 220, 220, 224, 224, 238, 238, 245, 245, 245, 245, 346, 346, 348, 348, 348, 348, 357, 357, 357, 357, 374, 374, 377, 377, 377, 377, 389, 389, 389, 389, 389, 389, 415, 415, 416, 416, 416, 416, 431, 431, 805, 805, 805, 805, 815, 815, 825, 825, 825, 825, 863, 863, 863, 863, 864, 864, 873, 873, 876, 876, 876, 876, 902, 902]}, "dispersion_cm-1": {"(ζ, 0, 0)": {"ζ = 0": [0, 0, 0, 55, 55, 59, 67, 70, 77, 77, 78, 80, 80, 87, 87, 88, 90, 91, 91, 98, 98, 109, 110, "…", 874, 874, 874, 878, 912, 913], "ζ = 1/4*": [26, 27, 42, 49, 55, 65, 66, 70, 73, 76, 76, 80, 80, 81, 89, "…", 873, 874, 887, 909, 912], "ζ = 1/2": [45, 47, 48, 51, 53, 60, 68, 69, 73, 77, 79, 81, 81, 81, 86, "…", 873, 874, 899, 901, 913]}, "(ζ, ζ, 0)": {"ζ = 0": [0, 0, 0, 55, 55, 59, 67, 70, 77, 77, 78, 80, 80, 87, 87, 88, 90, 91, 91, 98, 98, 109, 110, "…", 874, 874, 874, 878, 912, 913], "ζ = 1/3*": [52, 54, 54, 55, 55, 55, 64, 67, 67, 74, 76, 79, 80, 80, 90, 90, 95, 95, 95, 96, 100, 100, "…", 870, 870, 872, 872, 874, 904, 904, 906], "ζ = 1/2": [45, 47, 48, 51, 53, 60, 68, 69, 73, 77, 79, 81, 81, 81, 86, "…", 873, 874, 899, 901, 913]}, "(0, 0, ζ)": {"ζ = 0": [0, 0, 0, 55, 55, 60, 67, 67, 77, 77, 78, 80, 80, 87, 87, 88, 90, 91, 91, 98, 98, 109, 110, 111, 111, "…", 874, 874, 874, 878, 878, 911, 912], "ζ = 1/4*": [32, 32, 63, 63, 66, 70, 70, 72, 72, 77, 80, 81, 81, 89, 92, 92, 92, 92, 92, 101, 101, 103, 114, "…", 873, 873, 876, 879, 879, 905, 908], "ζ = 1/2": [57, 57, 57, 57, 77, 77, 77, 77, 82, 82, 85, 85, 85, 85, 94, 94, 94, 94, 94, 94, 107, 107, 116, 116, 116, 116, 127, 127, 133, 133, 137, 137, 137, 137, 137, 137, 156, 156, 158, 158, 158, 158, 163, 163, 163, 163, "…", 863, 863, 863, 863, 864, 864, 873, 873, 876, 876, 876, 876, 902, 902]}}, "density_of_states": {"bin_width_cm-1": 50, "percent_of_modes": [1, 14, 14, 16, 11, 0, 5, 12, 7, 0, 0, 0, 0, 0, 0, 0, 9, 8, 2]}, "mean_frequency_cm-1": 336, "mean_frequency_by_element_cm-1": {"Sr": 128, "V": 427, "O": 416, "Cl": 145}, "debye_temperature_of_the_mean_frequency_K": 644, "widest_gap_cm-1": 357, "branch_groups": [{"branches": 72, "range_cm-1": [0, 260], "kinetic_energy_percent": {"Sr": 41, "O": 39, "V": 12}}, {"branches": 30, "range_cm-1": [340, 444], "kinetic_energy_percent": {"O": 88, "V": 11}}, {"branches": 24, "range_cm-1": [801, 913], "kinetic_energy_percent": {"O": 75, "V": 25}}], "zero_point_energy_meV_per_atom": 62.5, "vibrational_free_energy_meV_per_atom": {"50 K": 62, "100 K": 59, "200 K": 46, "298 K": 25, "600 K": -77, "1000 K": -267}, "vibrational_entropy_J_per_K_mol_atoms": {"50 K": 2.4, "100 K": 7.7, "200 K": 17.2, "298 K": 24.4, "600 K": 39.4, "1000 K": 51.5}, "isochoric_heat_capacity_J_per_K_mol_atoms": {"50 K": 4.9, "100 K": 10.7, "200 K": 16.6, "298 K": 19.5, "600 K": 23.0, "1000 K": 24.2}, "isochoric_specific_heat_at_298_K_J_per_g_K": 0.5, "mean_on_site_force_constant_N_per_m": {"Sr": 103, "V": 836, "O": 232, "Cl": 49}, "rms_displacement_along_one_axis_at_298_K_Å": {"Sr": 0.097, "V": 0.081, "O": 0.12, "Cl": 0.127}, "rms_displacement_along_one_axis_at_0_K_Å": {"Sr": 0.043, "V": 0.04, "O": 0.066, "Cl": 0.062}, "rms_displacement_by_axis_at_298_K_Å": {"Sr": {"c": 0.083, "perpendicular to c": 0.104}, "V": {"c": 0.08, "perpendicular to c": 0.082}, "O": {"c": 0.111, "perpendicular to c": 0.124}, "Cl": {"c": 0.144, "perpendicular to c": 0.118}}}, "structure": {"cell": {"a": 10.236, "c": 7.278}, "sites": [["Sr", "4f", "1/3", "2/3", -0.0024], ["Sr", "6h", 0.2516, -0.0007, 0.25], ["V", "6h", 0.0337, 0.6267, 0.25], ["O", "6h", 0.1298, 0.5287, 0.25], ["O", "6h", 0.4884, 0.3301, 0.25], ["O", "12i", 0.0956, 0.7424, 0.0637], ["Cl", "2b", 0, 0, 0]], "relaxed_in": "r²SCAN", "starting_structure": "a measured one from the Crystallography Open Database"}, "ground_state": {"method": "r²SCAN", "program": "dft", "energy_above_hull_meV_per_atom": 0, "magnetic_order": "none"}, "notes_on_the_results": {"notes": ["The zone's boundary is listed only where a wave doubles the cell. The softest mode there has 57% of its kinetic energy on Sr, 24% on O and 19% on V, and moves the atoms mostly perpendicular to c. O moves furthest."]}, "run_times": {"this_property": ["r²SCAN single point, 109 runs: from 22 s (42 atoms, 48 k-points) to 4.7 min (84 atoms, 24 k-points) on 16 vCPUs, summing to 3.6 h.", "r²SCAN DFPT permittivity and Born charges with their ground state (42 atoms, 36 k-points, further k-points of its own for the field's response): 5 s on one H100 GPU.", "phonopy, phonon spectrum and thermal properties from given force constants (42 atoms): 10 s on 4 vCPUs (AMD EPYC).", "phonopy, phonon density of states from given force constants (42 atoms): 5 s on 4 vCPUs (AMD EPYC).", "phonopy, phonon dispersion from given force constants (42 atoms): 2 s on 4 vCPUs (AMD EPYC).", "Together these used 57 vCPU-hours and 5 s of an H100."]}}